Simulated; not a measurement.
{"formula": "La2Si2O7", "space_group": "P-1", "property": "vacancy", "of": {"defect": "O vacancy", "site": ["O", "2i", 0.2995, 0.9035, 0.9827], "charge": 0}, "method": {"name": "r²SCAN supercell, relaxed in a fixed cell", "program": "dft", "known_error": "In 25 pure metals the vacancy's energy was 0.3 eV from the measured one on average and up to 1.1 eV off, and O's in twelve oxides 0.8 eV and up to 1.9; no alloy or metallic compound was checked, and of magnetic compounds only two oxides, whose O vacancies were 0.3 and 0.9 eV too high."}, "notes": ["It is in a supercell of 132 atoms that repeats every 9.8 Å.", "In the compound the chemical potential of O is at most its element's, and wherever it is lower, the vacancy costs less by as much.", "Only the neutral defect was calculated, though in a crystal with a gap a charged one may cost less.", "An element's sites are numbered in the order in which the structure lists them.", "The remaining notes are on the crystal's structure and ground state.", "The gap in r²SCAN is typically 20 to 30% too narrow, by our tests."], "structure": {"cell": {"a": 6.82, "b": 6.875, "c": 12.517, "alpha": 82.84, "beta": 88.3, "gamma": 88.88}, "sites": [["La", "2i", 0.0809, 0.3337, 0.1558], ["La", "2i", 0.2377, 0.7152, 0.3517], ["La", "2i", 0.3226, 0.2631, 0.8615], ["La", "2i", 0.3692, 0.8671, 0.6394], ["Si", "2i", 0.1625, 0.8141, 0.0885], ["Si", "2i", 0.1634, 0.1942, 0.4118], ["Si", "2i", 0.2268, 0.3956, 0.6068], ["Si", "2i", 0.4302, 0.7844, 0.8962], ["O", "2i", 0.0037, 0.3266, 0.9517], ["O", "2i", 0.0182, 0.8663, 0.6546], ["O", "2i", 0.0608, 0.9817, 0.1499], ["O", "2i", 0.0766, 0.4155, 0.7086], ["O", "2i", 0.0926, 0.2832, 0.5242], ["O", "2i", 0.2937, 0.6384, 0.8385], ["O", "2i", 0.2974, 0.3521, 0.3363], ["O", "2i", 0.2995, 0.9035, 0.9827], ["O", "2i", 0.3035, 0.5971, 0.5423], ["O", "2i", 0.3085, 0.67, 0.1655], ["O", "2i", 0.3072, 0.0053, 0.447], ["O", "2i", 0.3804, 0.3151, 0.045], ["O", "2i", 0.4026, 0.2505, 0.6531], ["O", "2i", 0.4886, 0.9621, 0.8039]], "relaxed_in": "r²SCAN", "starting_structure": "a measured one from the Crystallography Open Database"}, "values": {"formation_energy_with_its_atom_put_in_its_element_eV": 5.73, "the_same_with_no_atom_moved_eV": 6.62, "element_as": "O₂ molecules", "change_of_net_moment_muB": 0.0}, "ground_state": {"method": "r²SCAN", "program": "dft", "energy_above_hull_meV_per_atom": 0, "magnetic_order": "none"}, "notes_on_the_results": {"notes": ["Of the sites that DFT relaxed, the cheapest is O8.", "Relaxing moves the nearest atoms: 2 Si by 0.21 Å inwards on average. The distances that shorten by 0.4 Å or more, to under 3.6 Å, are 1 Si–Si from 3.00 to 2.45 Å, 1 O–Si from 4.17 to 3.58 Å and 1 O–O from 3.79 to 3.36 Å.", "The crystal's gap in r²SCAN is 5.37 eV, and the vacancy leaves 2.0 electrons in it, about 1.0 eV above the valence band. Further filled levels lie up to about 0.1 eV above the valence band.", "A learned potential (PET-OMat) gave DFT its first guesses, and found no other low minimum by pushing the atoms around this vacancy. From the undistorted crystal, DFT reached the same energy. Also relaxed: O3, 0.07 eV higher (its largest move is Si's 0.19 Å and its highest filled level lies about 2.2 eV above the valence band); O1 from a pushed guess, 0.43 eV higher (its largest move is Si's 0.21 Å and its highest filled level lies about 2.1 eV above the valence band). Further sites were relaxed only with that potential, which can't rule out O14, O5, O2 and 8 more."]}, "run_times": {"this_property": ["The learned potential PET-OMat, relaxations of a supercell with a vacancy (131 atoms, 14 defect positions): 9.4 min on 16 vCPUs (Intel Xeon).", "r²SCAN relaxation in a fixed cell, 5 runs (4 k-points): from 50 s (132 atoms, 5 steps) to 3.4 min (131 atoms, 14 steps) on 16 vCPUs (AMD EPYC), summing to 8.0 min.", "r²SCAN single point, 15 runs: from 9 s (44 atoms, 12 k-points) to 1.8 min (131 atoms, 12 k-points) on 16 vCPUs (AMD EPYC), summing to 14 min.", "Together these used 8.4 vCPU-hours.", "Its runs, timed or not, include those on the perfect crystal, but not any shared ones behind its element's energy."]}}